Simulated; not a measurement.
{"formula": "V4WFe", "space_group": "P4/mmm", "property": "magnetocrystalline anisotropy and orbital moments", "method": {"name": "r²SCAN with spin–orbit coupling, in the projected form, by second variation, summed by tetrahedra", "program": "dft", "known_error": "On 20 ferromagnetic metals in our tests, given their measured structures and orders, it had the measured easy direction for 16 and the anisotropy constant within a factor of two for 10, but another order can reverse its sign. r²SCAN has no unique form for spins that can tilt. On 60 random magnets with small cells, in the DFT code but with smearing, older PAW data and coarser k-meshes, the spin–orbit part in its multicollinear form, which we trust less, differed from the projected form's by a median of 21%, and had the other sign for 6. In the projected form, second variation came within 10% of self-consistent runs for 56 of the 58 of those that had both."}, "notes": ["With so heavy an element, second variation can be a third off a self-consistent result.", "The anisotropy is for 0 K, and includes the dipolar energy. We haven't tested the orbital moments against measurements.", "The remaining notes are on the crystal's structure and ground state.", "r²SCAN puts the magnetic metals Cr, Fe and Co too low in energy beside many of their compounds, so one that has been made can seem unstable, most of all where that element is among its competing phases.", "r²SCAN can give a metal moments that are too large, or that the real one lacks, and can choose the wrong order."], "values": {"anisotropy_constant_MJ_per_m3": 0.42, "anisotropy_energy_meV_per_magnetic_atom": 0.071, "easy_axis": "c", "direction_is_clear_of_the_k_point_error": true, "orbital_moments_μB": {"spins along c": {"V1": -0.029, "V2": -0.022, "Fe": 0.037}, "spins along a": {"V1": -0.028, "V2": -0.02, "Fe": 0.039}}}, "structure": {"cell": {"a": 3.001, "c": 8.952}, "sites": [["V", "2g", 0, 0, 0.34], ["V", "2h", 0.5, 0.5, 0.1731], ["W", "1a", 0, 0, 0], ["Fe", "1d", 0.5, 0.5, 0.5]], "relaxed_in": "r²SCAN", "starting_structure": "a calculated one from the Alexandria database"}, "ground_state": {"method": "r²SCAN", "program": "dft", "energy_above_hull_meV_per_atom": 5, "magnetic_order": "antiferromagnetic"}, "notes_on_the_results": {"notes": ["In the calculated order, spins are opposed in all of the Fe–V1 pairs at 2.56 Å and in none of the V1–V1 pairs at 2.87 Å. An element's sites are numbered as they come in the structure. The real crystal's pattern can be another.", "Spin–orbit coupling is added to the collinear state by second variation. In r²SCAN the spin moments within atomic spheres are V1 ±1.05, V2 ±0.40, Fe ±2.28 μB. The magnetic atoms are taken to be those of V1 and Fe.", "The easy axis is c. Spins at right angles to it, along a, cost 0.071 meV per magnetic atom more, so K = 0.42 MJ/m³, to within about 0.11 from the k-points and how they are summed.", "In meV per magnetic atom, the energy along a less that along c is made of +0.063 from spin–orbit coupling in second variation with smearing, +0.011 from removing the smearing and −0.003 from the dipolar fields between the atoms (without a sample's shape). Half the change in each element's spin–orbit energy is V −0.003, W +0.045, Fe +0.000. That splits what two elements cause together equally between them, and would add up to the first part if second order were exact. Here the shares add up to +0.041, which is far from it, so they are at best a rough guide to which element causes the anisotropy.", "Orbital moments are means over a site's atoms, projected on orthogonalised (Löwdin) atomic orbitals, in second variation, and positive where parallel to the atom's spin.", "The dipolar part is summed over the spin density of the run without spin–orbit coupling. It leaves out each atom's field on itself, taking an atom to be all the points that lie nearest to it. With touching spheres as the atoms, it would be −0.002 meV per magnetic atom, in place of −0.003.", "In its projected form, r²SCAN sees the spin density only along the direction that is being tested, so a tilt of the spins away from that direction has no exchange field.", "The finest k-mesh has 7,776 points. The directions' energies are summed on it by tetrahedra, which have no smearing but converge more slowly with the k-mesh. The density, the spin and orbital moments and the elements' shares have a Gaussian smearing of 0.1 eV. The PAW data and the cutoff, of 561 eV, are the defaults of the DFT code."]}, "run_times": {"this_property": ["r²SCAN single point (12 atoms, 288 k-points, spin-polarised): 64 s on 4 vCPUs (Intel Xeon).", "NumPy and SciPy, dipolar sum over the spin density: 10 s on 4 vCPUs (Intel Xeon).", "r²SCAN single point with force-theorem magnetic anisotropy, continued from the converged state, 2 runs (12 atoms, 288 k-points, spin-polarised): 9.2 min (2,304-point k-mesh for the non-self-consistent bands) and 23 min (7,776-point k-mesh for the non-self-consistent bands) on 4 vCPUs (Intel Xeon).", "Together these used 2.2 vCPU-hours."]}}